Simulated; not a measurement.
{"material": "amorphous Ta₂Zr₂O₉ on 4H-SiC", "family": "amorphous insulators on GaN and silicon carbide", "design": {"channel": "4H-SiC", "host": "Zr", "guest": "Ta", "share": 0.5, "nitrogen": 0}, "what": "one periodic stack of amorphous Ta₂Zr₂O₉ and 4H-SiC(0001), with two interfaces", "formula": "Ta14Zr14C120H24O75Si120", "method": "Quenched from the melt with the learned potential PET-MAD, and partly relaxed in r²SCAN with the channel's inner planes held. The barriers use this stack's line-up, HSE06 edges for the channel, and dielectric-dependent PBE0 edges for the vibrating glass. The channel is two mirrored halves, whose backs are capped with hydrogen and face each other across a gap.", "check_against_measurements": {"summary": "Barriers for holes were compared with 18 photoemission values from three groups, mostly of simple oxides on GaN. A change of insulator within one group's values was 0.63 eV off, against 1.03 eV for predicting no change, but among the metal oxides alone it was hardly better than predicting no change. Barriers for electrons failed the same check (1.6 eV off, no better than no change), and oxynitrides, the interface's own dipole and the other properties are unchecked.", "properties": {"barrier for holes": {"bar": "missed, with an error in a change of 0.63 eV, where 0.5 was allowed and predicting no change gives 1.03", "least_change_taken_as_resolved": "0.65 eV"}}, "failed": {"barrier for electrons": "an error in a change of 1.63 eV, against a bar of 0.50 and 1.60 for predicting no change"}}, "known_limit": "Against 12 measured cases on GaN and SiC, ten of this method's conduction edges were within about 0.8 eV, as often high as low. MgO's was about 3 eV too low, and that of an oxide of Al and Ti 1.5 eV too high. So a change in the barrier for electrons between insulators was no better than predicting none.", "caveats": ["By our own rule, a cell is partly crystallised if its cations' strongest Bragg peak is over half a perfect crystal's. Glassy ones have 0.15 to 0.4 of it, and some lie between.", "The hybrid's gaps of these glasses can miss those of real films by about 2 eV either way. Silica's is 9.9 eV against a measured 8.9 (Afanas'ev and Stesmans, 2000), and MgO's barriers on GaN are 2.3 eV for holes and 0.1 for electrons, against a measured 1.2 and 2.8 (Supardan and colleagues, 2019)."], "quench_ps": 13.8, "partly_crystallised": false, "strongest_bragg_peak_of_the_cations": 0.277, "barriers_ev": {"electrons": 0.129, "holes": 2.29}, "r2scan_gap_at_one_k_point_ev": 2.249, "largest_force_left_ev_angstrom": 4.124, "structure_from_learned_potential": {"lattice_angstrom": [[9.228, 5.328, 0.0], [-9.228, 5.328, 0.0], [0.0, 0.0, 43.265]], "sites_fractional": [["Si", 0.0029, 0.5049, 0.6345], ["Si", 0.1707, 0.8354, 0.6325], ["Si", 0.003, 0.0067, 0.6341], ["Si", 0.1761, 0.3363, 0.6311], ["Si", 0.3362, 0.669, 0.6323], ["Si", 0.3299, 0.1638, 0.6326], ["Si", 0.5034, 0.5043, 0.6341], ["Si", 0.6687, 0.8419, 0.6349], ["Si", 0.5022, 0.0049, 0.6314], ["Si", 0.667, 0.3384, 0.6336], ["Si", 0.8399, 0.6721, 0.6353], ["Si", 0.8354, 0.1726, 0.6338], ["C", 0.1679, 0.6678, 0.6186], ["C", 0.335, 0.0012, 0.6176], ["C", 0.1675, 0.1669, 0.6173], ["C", 0.3395, 0.5048, 0.6177], ["C", 0.502, 0.8372, 0.6185], ["C", 0.4987, 0.3348, 0.6194], ["C", 0.6714, 0.6727, 0.6209], ["C", 0.8354, 0.0052, 0.6195], ["C", 0.6695, 0.1723, 0.6187], ["C", 0.8358, 0.5037, 0.6195], ["C", 0.0034, 0.8382, 0.6198], ["C", 0.0045, 0.3378, 0.62], ["Si", 0.1664, 0.6664, 0.5752], ["Si", 0.3333, 1.0, 0.5746], ["Si", 0.1666, 0.1662, 0.5746], ["Si", 0.3348, 0.5008, 0.5748], ["Si", 0.5005, 0.8338, 0.5751], ["Si", 0.4995, 0.3337, 0.5755], ["Si", 0.6677, 0.668, 0.5762], ["Si", 0.8336, 0.0008, 0.5757], ["Si", 0.6673, 0.1678, 0.5751], ["Si", 0.8339, 0.5009, 0.5758], ["Si", 0.0002, 0.8341, 0.5758], ["Si", 0.0004, 0.3341, 0.5757], ["C", 0.1667, 0.5, 0.5608], ["C", 0.3333, 0.8333, 0.5608], ["C", 0.1667, 1.0, 0.5608], ["C", 0.3333, 0.3333, 0.5608], ["C", 0.5, 0.6667, 0.5608], ["C", 0.5, 0.1667, 0.5608], ["C", 0.6667, 0.5, 0.5608], ["C", 0.8333, 0.8333, 0.5608], ["C", 0.6667, 1.0, 0.5608], ["C", 0.8333, 0.3333, 0.5608], ["C", 0.0, 0.6667, 0.5608], ["C", 0.0, 0.1667, 0.5608], ["Si", 0.1667, 0.5, 0.517], ["Si", 0.3333, 0.8333, 0.517], ["Si", 0.1667, 1.0, 0.517], ["Si", 0.3333, 0.3333, 0.517], ["Si", 0.5, 0.6667, 0.517], ["Si", 0.5, 0.1667, 0.517], ["Si", 0.6667, 0.5, 0.517], ["Si", 0.8333, 0.8333, 0.517], ["Si", 0.6667, 1.0, 0.517], ["Si", 0.8333, 0.3333, 0.517], ["Si", 0.0, 0.6667, 0.517], ["Si", 0.0, 0.1667, 0.517], ["C", 0.1667, 0.6667, 0.5024], ["C", 0.3333, 0.0, 0.5024], ["C", 0.1667, 0.1667, 0.5024], ["C", 0.3333, 0.5, 0.5024], ["C", 0.5, 0.8333, 0.5024], ["C", 0.5, 0.3333, 0.5024], ["C", 0.6667, 0.6667, 0.5024], ["C", 0.8333, 0.0, 0.5024], ["C", 0.6667, 0.1667, 0.5024], ["C", 0.8333, 0.5, 0.5024], ["C", 0.0, 0.8333, 0.5024], ["C", 0.0, 0.3333, 0.5024], ["Si", 0.1667, 0.6667, 0.4588], ["Si", 0.3333, 0.0, 0.4588], ["Si", 0.1667, 0.1667, 0.4588], ["Si", 0.3333, 0.5, 0.4588], ["Si", 0.5, 0.8333, 0.4588], ["Si", 0.5, 0.3333, 0.4588], ["Si", 0.6667, 0.6667, 0.4588], ["Si", 0.8333, 0.0, 0.4588], ["Si", 0.6667, 0.1667, 0.4588], ["Si", 0.8333, 0.5, 0.4588], ["Si", 0.0, 0.8333, 0.4588], ["Si", 0.0, 0.3333, 0.4588], ["C", 1.0, 0.5, 0.4444], ["C", 0.1667, 0.8333, 0.4444], ["C", 0.0, 0.0, 0.4444], ["C", 0.1667, 0.3333, 0.4444], ["C", 0.3333, 0.6667, 0.4444], ["C", 0.3333, 0.1667, 0.4444], ["C", 0.5, 0.5, 0.4444], ["C", 0.6667, 0.8333, 0.4444], ["C", 0.5, 1.0, 0.4444], ["C", 0.6667, 0.3333, 0.4444], ["C", 0.8333, 0.6667, 0.4444], ["C", 0.8333, 0.1667, 0.4444], ["Si", 1.0, 0.5, 0.4006], ["Si", 0.1667, 0.8333, 0.4006], ["Si", 0.0, 0.0, 0.4006], ["Si", 0.1667, 0.3333, 0.4006], ["Si", 0.3333, 0.6667, 0.4006], ["Si", 0.3333, 0.1667, 0.4006], ["Si", 0.5, 0.5, 0.4006], ["Si", 0.6667, 0.8333, 0.4006], ["Si", 0.5, 1.0, 0.4006], ["Si", 0.6667, 0.3333, 0.4006], ["Si", 0.8333, 0.6667, 0.4006], ["Si", 0.8333, 0.1667, 0.4006], ["C", 0.1667, 0.6667, 0.386], ["C", 0.3333, 0.0, 0.386], ["C", 0.1667, 0.1667, 0.386], ["C", 0.3333, 0.5, 0.386], ["C", 0.5, 0.8333, 0.386], ["C", 0.5, 0.3333, 0.386], ["C", 0.6667, 0.6667, 0.386], ["C", 0.8333, 0.0, 0.386], ["C", 0.6667, 0.1667, 0.386], ["C", 0.8333, 0.5, 0.386], ["C", 0.0, 0.8333, 0.386], ["C", 0.0, 0.3333, 0.386], ["H", 0.1667, 0.6667, 0.3613], ["H", 0.3333, 0.0, 0.3613], ["H", 0.1667, 0.1667, 0.3613], ["H", 0.3333, 0.5, 0.3613], ["H", 0.5, 0.8333, 0.3613], ["H", 0.5, 0.3333, 0.3613], ["H", 0.6667, 0.6667, 0.3613], ["H", 0.8333, 0.0, 0.3613], ["H", 0.6667, 0.1667, 0.3613], ["H", 0.8333, 0.5, 0.3613], ["H", 0.0, 0.8333, 0.3613], ["H", 0.0, 0.3333, 0.3613], ["Si", 0.9938, 0.4985, 0.0003], ["Si", 0.1648, 0.8335, 0.9987], ["Si", 0.0, 0.0025, 0.9987], ["Si", 0.1677, 0.3339, 0.999], ["Si", 0.3259, 0.6637, 0.9988], ["Si", 0.335, 0.1696, 0.999], ["Si", 0.4988, 0.5008, 0.0012], ["Si", 0.6653, 0.831, 0.9988], ["Si", 0.4993, 0.9987, 0.9992], ["Si", 0.6644, 0.3309, 0.0017], ["Si", 0.8301, 0.6656, 0.0008], ["Si", 0.8363, 0.1664, 0.9991], ["C", 0.1622, 0.6662, 0.0144], ["C", 0.3323, 0.0007, 0.0134], ["C", 0.1675, 0.1678, 0.0138], ["C", 0.3312, 0.5001, 0.0141], ["C", 0.4969, 0.8303, 0.013], ["C", 0.499, 0.3336, 0.0152], ["C", 0.665, 0.6666, 0.0149], ["C", 0.832, 0.9987, 0.0138], ["C", 0.668, 0.1649, 0.0141], ["C", 0.8301, 0.499, 0.0153], ["C", 0.9987, 0.8346, 0.0132], ["C", 0.001, 0.3343, 0.0137], ["Si", 0.166, 0.6668, 0.0579], ["Si", 0.3329, 0.0001, 0.0576], ["Si", 0.1669, 0.1669, 0.0577], ["Si", 0.3325, 0.5, 0.058], ["Si", 0.4993, 0.8327, 0.0574], ["Si", 0.4996, 0.3332, 0.0585], ["Si", 0.6664, 0.6668, 0.0584], ["Si", 0.833, 0.9997, 0.0577], ["Si", 0.6671, 0.166, 0.058], ["Si", 0.833, 0.5, 0.0586], ["Si", 0.0001, 0.8339, 0.0576], ["Si", 0.0005, 0.3335, 0.0578], ["C", 0.1667, 0.5, 0.0726], ["C", 0.3333, 0.8333, 0.0726], ["C", 0.1667, 1.0, 0.0726], ["C", 0.3333, 0.3333, 0.0726], ["C", 0.5, 0.6667, 0.0726], ["C", 0.5, 0.1667, 0.0726], ["C", 0.6667, 0.5, 0.0726], ["C", 0.8333, 0.8333, 0.0726], ["C", 0.6667, 1.0, 0.0726], ["C", 0.8333, 0.3333, 0.0726], ["C", 0.0, 0.6667, 0.0726], ["C", 0.0, 0.1667, 0.0726], ["Si", 0.1667, 0.5, 0.1164], ["Si", 0.3333, 0.8333, 0.1164], ["Si", 0.1667, 1.0, 0.1164], ["Si", 0.3333, 0.3333, 0.1164], ["Si", 0.5, 0.6667, 0.1164], ["Si", 0.5, 0.1667, 0.1164], ["Si", 0.6667, 0.5, 0.1164], ["Si", 0.8333, 0.8333, 0.1164], ["Si", 0.6667, 1.0, 0.1164], ["Si", 0.8333, 0.3333, 0.1164], ["Si", 0.0, 0.6667, 0.1164], ["Si", 0.0, 0.1667, 0.1164], ["C", 0.1667, 0.6667, 0.131], ["C", 0.3333, 0.0, 0.131], ["C", 0.1667, 0.1667, 0.131], ["C", 0.3333, 0.5, 0.131], ["C", 0.5, 0.8333, 0.131], ["C", 0.5, 0.3333, 0.131], ["C", 0.6667, 0.6667, 0.131], ["C", 0.8333, 0.0, 0.131], ["C", 0.6667, 0.1667, 0.131], ["C", 0.8333, 0.5, 0.131], ["C", 0.0, 0.8333, 0.131], ["C", 0.0, 0.3333, 0.131], ["Si", 0.1667, 0.6667, 0.1746], ["Si", 0.3333, 0.0, 0.1746], ["Si", 0.1667, 0.1667, 0.1746], ["Si", 0.3333, 0.5, 0.1746], ["Si", 0.5, 0.8333, 0.1746], ["Si", 0.5, 0.3333, 0.1746], ["Si", 0.6667, 0.6667, 0.1746], ["Si", 0.8333, 0.0, 0.1746], ["Si", 0.6667, 0.1667, 0.1746], ["Si", 0.8333, 0.5, 0.1746], ["Si", 0.0, 0.8333, 0.1746], ["Si", 0.0, 0.3333, 0.1746], ["C", 1.0, 0.5, 0.189], ["C", 0.1667, 0.8333, 0.189], ["C", 0.0, 0.0, 0.189], ["C", 0.1667, 0.3333, 0.189], ["C", 0.3333, 0.6667, 0.189], ["C", 0.3333, 0.1667, 0.189], ["C", 0.5, 0.5, 0.189], ["C", 0.6667, 0.8333, 0.189], ["C", 0.5, 1.0, 0.189], ["C", 0.6667, 0.3333, 0.189], ["C", 0.8333, 0.6667, 0.189], ["C", 0.8333, 0.1667, 0.189], ["Si", 1.0, 0.5, 0.2328], ["Si", 0.1667, 0.8333, 0.2328], ["Si", 0.0, 0.0, 0.2328], ["Si", 0.1667, 0.3333, 0.2328], ["Si", 0.3333, 0.6667, 0.2328], ["Si", 0.3333, 0.1667, 0.2328], ["Si", 0.5, 0.5, 0.2328], ["Si", 0.6667, 0.8333, 0.2328], ["Si", 0.5, 1.0, 0.2328], ["Si", 0.6667, 0.3333, 0.2328], ["Si", 0.8333, 0.6667, 0.2328], ["Si", 0.8333, 0.1667, 0.2328], ["C", 0.1667, 0.6667, 0.2474], ["C", 0.3333, 0.0, 0.2474], ["C", 0.1667, 0.1667, 0.2474], ["C", 0.3333, 0.5, 0.2474], ["C", 0.5, 0.8333, 0.2474], ["C", 0.5, 0.3333, 0.2474], ["C", 0.6667, 0.6667, 0.2474], ["C", 0.8333, 0.0, 0.2474], ["C", 0.6667, 0.1667, 0.2474], ["C", 0.8333, 0.5, 0.2474], ["C", 0.0, 0.8333, 0.2474], ["C", 0.0, 0.3333, 0.2474], ["H", 0.1667, 0.6667, 0.2721], ["H", 0.3333, 0.0, 0.2721], ["H", 0.1667, 0.1667, 0.2721], ["H", 0.3333, 0.5, 0.2721], ["H", 0.5, 0.8333, 0.2721], ["H", 0.5, 0.3333, 0.2721], ["H", 0.6667, 0.6667, 0.2721], ["H", 0.8333, 0.0, 0.2721], ["H", 0.6667, 0.1667, 0.2721], ["H", 0.8333, 0.5, 0.2721], ["H", 0.0, 0.8333, 0.2721], ["H", 0.0, 0.3333, 0.2721], ["O", 0.0031, 0.5125, 0.6731], ["O", 0.342, 0.0832, 0.7756], ["O", 0.9259, 0.575, 0.9055], ["Zr", 0.9233, 0.9786, 0.8362], ["Zr", 0.0174, 0.6975, 0.7048], ["Zr", 0.9281, 0.3482, 0.7086], ["O", 0.6954, 0.9123, 0.7409], ["O", 0.498, 0.8055, 0.909], ["O", 0.5171, 0.3517, 0.9153], ["O", 0.9473, 0.367, 0.7569], ["O", 0.1598, 0.7839, 0.7825], ["O", 0.7217, 0.1977, 0.7274], ["O", 0.0966, 0.4495, 0.8363], ["O", 0.8489, 0.9921, 0.909], ["O", 0.8359, 0.4889, 0.7232], ["O", 0.3528, 0.1901, 0.9609], ["Zr", 0.6076, 0.4331, 0.7066], ["Ta", 0.5972, 0.621, 0.8345], ["O", 0.9765, 0.4985, 0.962], ["O", 0.2954, 0.6483, 0.9613], ["O", 0.8144, 0.9434, 0.7924], ["Ta", 0.383, 0.6692, 0.8795], ["O", 0.8163, 0.6519, 0.963], ["Ta", 0.8082, 0.2393, 0.8724], ["O", 0.1882, 0.2057, 0.9107], ["Ta", 0.1352, 0.9432, 0.7705], ["O", 0.3099, 0.1321, 0.6698], ["O", 0.8695, 0.5222, 0.794], ["Ta", 0.3498, 0.0087, 0.6998], ["O", 0.5949, 0.3768, 0.7578], ["Zr", 0.6569, 0.0063, 0.7036], ["O", 0.3642, 0.792, 0.8471], ["O", 0.0437, 0.2331, 0.7929], ["O", 0.235, 0.587, 0.7879], ["Zr", 0.8536, 0.1302, 0.7694], ["O", 0.031, 0.6986, 0.8471], ["Zr", 0.499, 0.1449, 0.9314], ["O", 0.9322, 0.8166, 0.7514], ["O", 0.6861, 0.2321, 0.9053], ["Zr", 0.0666, 0.5944, 0.8134], ["O", 0.5007, 0.0157, 0.6696], ["O", 0.9247, 0.1384, 0.7231], ["Ta", 0.8485, 0.6021, 0.866], ["O", 0.2066, 0.634, 0.8952], ["O", 0.5066, 0.507, 0.6725], ["Ta", 0.7356, 0.7726, 0.7579], ["Ta", 0.3802, 0.2639, 0.7591], ["O", 0.6655, 0.87, 0.6719], ["O", 0.8729, 0.1257, 0.8492], ["Ta", 0.9893, 0.1563, 0.9318], ["O", 0.735, 0.6428, 0.901], ["O", 0.6607, 0.327, 0.9637], ["O", 0.171, 0.9114, 0.7229], ["O", 0.3384, 0.6586, 0.6695], ["Zr", 0.341, 0.5288, 0.702], ["O", 0.6624, 0.3501, 0.6711], ["O", 0.438, 0.9156, 0.7228], ["O", 0.3477, 0.3693, 0.7886], ["O", 0.2062, 0.3349, 0.6678], ["O", 0.0727, 0.9858, 0.8054], ["O", 0.5019, 0.0077, 0.9618], ["O", 0.4899, 0.4967, 0.9631], ["O", 0.8626, 0.1728, 0.9613], ["Zr", 0.6826, 0.7994, 0.9164], ["Zr", 0.7478, 0.4959, 0.933], ["O", 0.9593, 0.2769, 0.902], ["O", 0.1364, 0.3884, 0.7153], ["O", 0.3879, 0.5415, 0.8402], ["Ta", 0.4552, 0.972, 0.8282], ["O", 0.8405, 0.4151, 0.8546], ["O", 0.4548, 0.1869, 0.7189], ["O", 0.0124, 0.0275, 0.6716], ["Ta", 0.7727, 0.3685, 0.7668], ["Ta", 0.3582, 0.3654, 0.932], ["O", 0.8145, 0.7475, 0.8401], ["O", 0.668, 0.6329, 0.7271], ["O", 0.0396, 0.9521, 0.87], ["O", 0.3838, 0.3721, 0.7216], ["O", 0.8273, 0.1837, 0.6719], ["O", 0.1813, 0.8318, 0.6706], ["O", 0.1742, 0.3278, 0.96], ["O", 0.6416, 0.4831, 0.848], ["O", 0.6689, 0.8203, 0.9612], ["Zr", 0.2371, 0.0949, 0.8728], ["O", 0.337, 0.0466, 0.8365], ["O", 0.8624, 0.6766, 0.6729], ["Zr", 0.1155, 0.1819, 0.7038], ["O", 0.1601, 0.6598, 0.7282], ["O", 0.0051, 0.023, 0.9611], ["Ta", 0.2003, 0.3681, 0.8177], ["O", 0.3826, 0.5097, 0.9036], ["O", 0.1726, 0.1324, 0.7456], ["Ta", 0.3181, 0.7392, 0.7586], ["O", 0.1987, 0.2358, 0.845], ["O", 0.7186, 0.1978, 0.7888], ["O", 0.6053, 0.7582, 0.8639], ["O", 0.4513, 0.8942, 0.7875], ["O", 0.4186, 0.6605, 0.7387], ["O", 0.6191, 0.654, 0.7913], ["Zr", 0.1385, 0.6537, 0.9369], ["O", 0.1617, 0.8238, 0.9606], ["O", 0.6214, 0.0923, 0.8499], ["O", 0.3457, 0.0387, 0.9016]]}, "structure_after_r2scan": {"lattice_angstrom": [[9.228, 5.328, 0.0], [-9.228, 5.328, 0.0], [0.0, 0.0, 43.265]], "sites_fractional": [["Si", 0.0001, 0.5003, 0.6345], ["Si", 0.1681, 0.8313, 0.6321], ["Si", 0.0014, 0.003, 0.6342], ["Si", 0.1737, 0.3315, 0.6315], ["Si", 0.334, 0.6651, 0.6325], ["Si", 0.3287, 0.1602, 0.6329], ["Si", 0.5016, 0.4996, 0.634], ["Si", 0.6671, 0.8375, 0.6347], ["Si", 0.5001, 0.0013, 0.6312], ["Si", 0.6651, 0.3343, 0.6339], ["Si", 0.837, 0.6677, 0.6351], ["Si", 0.8333, 0.1683, 0.6341], ["C", 0.1659, 0.6641, 0.6188], ["C", 0.3331, 0.9978, 0.6177], ["C", 0.1664, 0.1636, 0.6175], ["C", 0.3373, 0.5009, 0.6181], ["C", 0.5, 0.8336, 0.6187], ["C", 0.4975, 0.3312, 0.6196], ["C", 0.6691, 0.6687, 0.621], ["C", 0.8341, 0.0019, 0.6196], ["C", 0.668, 0.1689, 0.619], ["C", 0.8338, 0.4999, 0.6196], ["C", 0.0012, 0.8347, 0.6198], ["C", 0.0029, 0.3341, 0.6204], ["Si", 0.1661, 0.6657, 0.5752], ["Si", 0.3329, 0.9995, 0.5746], ["Si", 0.1664, 0.1656, 0.5747], ["Si", 0.3344, 0.5001, 0.5749], ["Si", 0.5, 0.8331, 0.5751], ["Si", 0.4992, 0.3329, 0.5756], ["Si", 0.6672, 0.6672, 0.5761], ["Si", 0.8335, 0.0004, 0.5757], ["Si", 0.6671, 0.1673, 0.5752], ["Si", 0.8334, 0.5001, 0.5757], ["Si", 0.9999, 0.8336, 0.5757], ["Si", 0.0002, 0.3334, 0.5757], ["C", 0.1667, 0.5, 0.5608], ["C", 0.3333, 0.8333, 0.5608], ["C", 0.1667, 1.0, 0.5608], ["C", 0.3333, 0.3333, 0.5608], ["C", 0.5, 0.6667, 0.5608], ["C", 0.5, 0.1667, 0.5608], ["C", 0.6667, 0.5, 0.5608], ["C", 0.8333, 0.8333, 0.5608], ["C", 0.6667, 1.0, 0.5608], ["C", 0.8333, 0.3333, 0.5608], ["C", 0.0, 0.6667, 0.5608], ["C", 0.0, 0.1667, 0.5608], ["Si", 0.1667, 0.5, 0.517], ["Si", 0.3333, 0.8333, 0.517], ["Si", 0.1667, 1.0, 0.517], ["Si", 0.3333, 0.3333, 0.517], ["Si", 0.5, 0.6667, 0.517], ["Si", 0.5, 0.1667, 0.517], ["Si", 0.6667, 0.5, 0.517], ["Si", 0.8333, 0.8333, 0.517], ["Si", 0.6667, 1.0, 0.517], ["Si", 0.8333, 0.3333, 0.517], ["Si", 0.0, 0.6667, 0.517], ["Si", 0.0, 0.1667, 0.517], ["C", 0.1667, 0.6667, 0.5024], ["C", 0.3333, 0.0, 0.5024], ["C", 0.1667, 0.1667, 0.5024], ["C", 0.3333, 0.5, 0.5024], ["C", 0.5, 0.8333, 0.5024], ["C", 0.5, 0.3333, 0.5024], ["C", 0.6667, 0.6667, 0.5024], ["C", 0.8333, 0.0, 0.5024], ["C", 0.6667, 0.1667, 0.5024], ["C", 0.8333, 0.5, 0.5024], ["C", 0.0, 0.8333, 0.5024], ["C", 0.0, 0.3333, 0.5024], ["Si", 0.1667, 0.6667, 0.4588], ["Si", 0.3333, 0.0, 0.4588], ["Si", 0.1667, 0.1667, 0.4588], ["Si", 0.3333, 0.5, 0.4588], ["Si", 0.5, 0.8333, 0.4588], ["Si", 0.5, 0.3333, 0.4588], ["Si", 0.6667, 0.6667, 0.4588], ["Si", 0.8333, 0.0, 0.4588], ["Si", 0.6667, 0.1667, 0.4588], ["Si", 0.8333, 0.5, 0.4588], ["Si", 0.0, 0.8333, 0.4588], ["Si", 0.0, 0.3333, 0.4588], ["C", 1.0, 0.5, 0.4444], ["C", 0.1667, 0.8333, 0.4444], ["C", 0.0, 0.0, 0.4444], ["C", 0.1667, 0.3333, 0.4444], ["C", 0.3333, 0.6667, 0.4444], ["C", 0.3333, 0.1667, 0.4444], ["C", 0.5, 0.5, 0.4444], ["C", 0.6667, 0.8333, 0.4444], ["C", 0.5, 1.0, 0.4444], ["C", 0.6667, 0.3333, 0.4444], ["C", 0.8333, 0.6667, 0.4444], ["C", 0.8333, 0.1667, 0.4444], ["Si", 1.0, 0.5, 0.4006], ["Si", 0.1667, 0.8333, 0.4006], ["Si", 0.0, 0.0, 0.4006], ["Si", 0.1667, 0.3333, 0.4006], ["Si", 0.3333, 0.6667, 0.4006], ["Si", 0.3333, 0.1667, 0.4006], ["Si", 0.5, 0.5, 0.4006], ["Si", 0.6667, 0.8333, 0.4006], ["Si", 0.5, 1.0, 0.4006], ["Si", 0.6667, 0.3333, 0.4006], ["Si", 0.8333, 0.6667, 0.4006], ["Si", 0.8333, 0.1667, 0.4006], ["C", 0.1667, 0.6667, 0.386], ["C", 0.3333, 0.0, 0.386], ["C", 0.1667, 0.1667, 0.386], ["C", 0.3333, 0.5, 0.386], ["C", 0.5, 0.8333, 0.386], ["C", 0.5, 0.3333, 0.386], ["C", 0.6667, 0.6667, 0.386], ["C", 0.8333, 0.0, 0.386], ["C", 0.6667, 0.1667, 0.386], ["C", 0.8333, 0.5, 0.386], ["C", 0.0, 0.8333, 0.386], ["C", 0.0, 0.3333, 0.386], ["H", 0.1667, 0.6667, 0.3613], ["H", 0.3333, 0.0, 0.3613], ["H", 0.1667, 0.1667, 0.3613], ["H", 0.3333, 0.5, 0.3613], ["H", 0.5, 0.8333, 0.3613], ["H", 0.5, 0.3333, 0.3613], ["H", 0.6667, 0.6667, 0.3613], ["H", 0.8333, 0.0, 0.3613], ["H", 0.6667, 0.1667, 0.3613], ["H", 0.8333, 0.5, 0.3613], ["H", 0.0, 0.8333, 0.3613], ["H", 0.0, 0.3333, 0.3613], ["Si", 0.0033, 0.503, 0.9991], ["Si", 0.1671, 0.8339, 0.9995], ["Si", 0.9978, 0.0007, 0.9992], ["Si", 0.1661, 0.3325, 0.0005], ["Si", 0.3339, 0.6669, 0.0012], ["Si", 0.3324, 0.1683, 1.0], ["Si", 0.498, 0.4984, 0.0007], ["Si", 0.6635, 0.8319, 0.0], ["Si", 0.499, 0.9994, 1.0], ["Si", 0.6653, 0.3328, 0.9992], ["Si", 0.833, 0.6663, 0.0005], ["Si", 0.8355, 0.1673, 0.0001], ["C", 0.1674, 0.668, 0.015], ["C", 0.3326, 0.0013, 0.0141], ["C", 0.1652, 0.1659, 0.0144], ["C", 0.3326, 0.4989, 0.0147], ["C", 0.4995, 0.8339, 0.0149], ["C", 0.5, 0.3334, 0.0147], ["C", 0.665, 0.6656, 0.0144], ["C", 0.8314, 0.9989, 0.0143], ["C", 0.6679, 0.1672, 0.0136], ["C", 0.8339, 0.499, 0.0137], ["C", 1.0, 0.8345, 0.0134], ["C", 0.001, 0.335, 0.014], ["Si", 0.1664, 0.6669, 0.0582], ["Si", 0.3329, 0.0001, 0.0579], ["Si", 0.1663, 0.1663, 0.058], ["Si", 0.3331, 0.4996, 0.0583], ["Si", 0.4999, 0.8336, 0.0582], ["Si", 0.5001, 0.3333, 0.0582], ["Si", 0.6661, 0.6663, 0.0581], ["Si", 0.8328, 0.9997, 0.058], ["Si", 0.6669, 0.1669, 0.0578], ["Si", 0.8333, 0.4994, 0.0577], ["Si", 0.0001, 0.8338, 0.0577], ["Si", 0.0002, 0.3338, 0.0579], ["C", 0.1667, 0.5, 0.0726], ["C", 0.3333, 0.8333, 0.0726], ["C", 0.1667, 1.0, 0.0726], ["C", 0.3333, 0.3333, 0.0726], ["C", 0.5, 0.6667, 0.0726], ["C", 0.5, 0.1667, 0.0726], ["C", 0.6667, 0.5, 0.0726], ["C", 0.8333, 0.8333, 0.0726], ["C", 0.6667, 1.0, 0.0726], ["C", 0.8333, 0.3333, 0.0726], ["C", 0.0, 0.6667, 0.0726], ["C", 0.0, 0.1667, 0.0726], ["Si", 0.1667, 0.5, 0.1164], ["Si", 0.3333, 0.8333, 0.1164], ["Si", 0.1667, 1.0, 0.1164], ["Si", 0.3333, 0.3333, 0.1164], ["Si", 0.5, 0.6667, 0.1164], ["Si", 0.5, 0.1667, 0.1164], ["Si", 0.6667, 0.5, 0.1164], ["Si", 0.8333, 0.8333, 0.1164], ["Si", 0.6667, 1.0, 0.1164], ["Si", 0.8333, 0.3333, 0.1164], ["Si", 0.0, 0.6667, 0.1164], ["Si", 0.0, 0.1667, 0.1164], ["C", 0.1667, 0.6667, 0.131], ["C", 0.3333, 0.0, 0.131], ["C", 0.1667, 0.1667, 0.131], ["C", 0.3333, 0.5, 0.131], ["C", 0.5, 0.8333, 0.131], ["C", 0.5, 0.3333, 0.131], ["C", 0.6667, 0.6667, 0.131], ["C", 0.8333, 0.0, 0.131], ["C", 0.6667, 0.1667, 0.131], ["C", 0.8333, 0.5, 0.131], ["C", 0.0, 0.8333, 0.131], ["C", 0.0, 0.3333, 0.131], ["Si", 0.1667, 0.6667, 0.1746], ["Si", 0.3333, 0.0, 0.1746], ["Si", 0.1667, 0.1667, 0.1746], ["Si", 0.3333, 0.5, 0.1746], ["Si", 0.5, 0.8333, 0.1746], ["Si", 0.5, 0.3333, 0.1746], ["Si", 0.6667, 0.6667, 0.1746], ["Si", 0.8333, 0.0, 0.1746], ["Si", 0.6667, 0.1667, 0.1746], ["Si", 0.8333, 0.5, 0.1746], ["Si", 0.0, 0.8333, 0.1746], ["Si", 0.0, 0.3333, 0.1746], ["C", 1.0, 0.5, 0.189], ["C", 0.1667, 0.8333, 0.189], ["C", 0.0, 0.0, 0.189], ["C", 0.1667, 0.3333, 0.189], ["C", 0.3333, 0.6667, 0.189], ["C", 0.3333, 0.1667, 0.189], ["C", 0.5, 0.5, 0.189], ["C", 0.6667, 0.8333, 0.189], ["C", 0.5, 1.0, 0.189], ["C", 0.6667, 0.3333, 0.189], ["C", 0.8333, 0.6667, 0.189], ["C", 0.8333, 0.1667, 0.189], ["Si", 1.0, 0.5, 0.2328], ["Si", 0.1667, 0.8333, 0.2328], ["Si", 0.0, 0.0, 0.2328], ["Si", 0.1667, 0.3333, 0.2328], ["Si", 0.3333, 0.6667, 0.2328], ["Si", 0.3333, 0.1667, 0.2328], ["Si", 0.5, 0.5, 0.2328], ["Si", 0.6667, 0.8333, 0.2328], ["Si", 0.5, 1.0, 0.2328], ["Si", 0.6667, 0.3333, 0.2328], ["Si", 0.8333, 0.6667, 0.2328], ["Si", 0.8333, 0.1667, 0.2328], ["C", 0.1667, 0.6667, 0.2474], ["C", 0.3333, 0.0, 0.2474], ["C", 0.1667, 0.1667, 0.2474], ["C", 0.3333, 0.5, 0.2474], ["C", 0.5, 0.8333, 0.2474], ["C", 0.5, 0.3333, 0.2474], ["C", 0.6667, 0.6667, 0.2474], ["C", 0.8333, 0.0, 0.2474], ["C", 0.6667, 0.1667, 0.2474], ["C", 0.8333, 0.5, 0.2474], ["C", 0.0, 0.8333, 0.2474], ["C", 0.0, 0.3333, 0.2474], ["H", 0.1667, 0.6667, 0.2721], ["H", 0.3333, 0.0, 0.2721], ["H", 0.1667, 0.1667, 0.2721], ["H", 0.3333, 0.5, 0.2721], ["H", 0.5, 0.8333, 0.2721], ["H", 0.5, 0.3333, 0.2721], ["H", 0.6667, 0.6667, 0.2721], ["H", 0.8333, 0.0, 0.2721], ["H", 0.6667, 0.1667, 0.2721], ["H", 0.8333, 0.5, 0.2721], ["H", 0.0, 0.8333, 0.2721], ["H", 0.0, 0.3333, 0.2721], ["O", 0.9974, 0.5045, 0.6734], ["O", 0.3343, 0.0657, 0.779], ["O", 0.8107, 0.523, 0.8981], ["Zr", 0.9074, 0.9448, 0.8367], ["Zr", 0.01, 0.6836, 0.7031], ["Zr", 0.924, 0.3377, 0.7093], ["O", 0.6849, 0.9015, 0.7402], ["O", 0.3971, 0.7676, 0.9063], ["O", 0.4785, 0.3283, 0.9131], ["O", 0.9398, 0.3561, 0.7574], ["O", 0.1527, 0.7713, 0.7822], ["O", 0.7187, 0.1792, 0.7284], ["O", 0.1043, 0.4491, 0.8393], ["O", 0.8028, 0.984, 0.9104], ["O", 0.8284, 0.477, 0.7244], ["O", 0.3392, 0.1834, 0.9619], ["Zr", 0.6012, 0.4224, 0.7071], ["Ta", 0.5666, 0.6127, 0.8348], ["O", 0.0229, 0.5177, 0.9613], ["O", 0.3337, 0.6642, 0.9634], ["O", 0.8029, 0.9258, 0.7915], ["Ta", 0.3067, 0.6175, 0.8745], ["O", 0.8241, 0.6556, 0.963], ["Ta", 0.7783, 0.1848, 0.8738], ["O", 0.1585, 0.1849, 0.9124], ["Ta", 0.1211, 0.9272, 0.7698], ["O", 0.3106, 0.1278, 0.6704], ["O", 0.8611, 0.5078, 0.7995], ["Ta", 0.3406, 0.995, 0.6995], ["O", 0.5887, 0.3631, 0.7595], ["Zr", 0.6471, 0.9946, 0.7021], ["O", 0.2924, 0.7465, 0.8406], ["O", 0.0178, 0.2132, 0.7939], ["O", 0.2228, 0.5638, 0.7855], ["Zr", 0.8305, 0.1123, 0.7685], ["O", 0.999, 0.6671, 0.8474], ["Zr", 0.4822, 0.1362, 0.9319], ["O", 0.9187, 0.8051, 0.7532], ["O", 0.6331, 0.132, 0.9031], ["Zr", 0.085, 0.6012, 0.8152], ["O", 0.4973, 0.0097, 0.6696], ["O", 0.9251, 0.1281, 0.7245], ["Ta", 0.8052, 0.535, 0.8564], ["O", 0.1398, 0.5902, 0.8941], ["O", 0.5018, 0.4971, 0.6728], ["Ta", 0.72, 0.7622, 0.7586], ["Ta", 0.3769, 0.2471, 0.7605], ["O", 0.6631, 0.8596, 0.672], ["O", 0.8341, 0.0729, 0.8497], ["Ta", 0.9595, 0.133, 0.9318], ["O", 0.6542, 0.6586, 0.9099], ["O", 0.6519, 0.332, 0.9609], ["O", 0.1612, 0.8954, 0.7228], ["O", 0.3338, 0.6519, 0.67], ["Zr", 0.3359, 0.5135, 0.7002], ["O", 0.658, 0.3412, 0.6717], ["O", 0.4269, 0.8988, 0.7212], ["O", 0.3288, 0.3393, 0.7909], ["O", 0.2025, 0.3256, 0.6683], ["O", 0.0593, 0.9611, 0.8058], ["O", 0.4958, 0.0034, 0.9624], ["O", 0.4878, 0.4873, 0.9619], ["O", 0.8549, 0.1719, 0.962], ["Zr", 0.6066, 0.8061, 0.9181], ["Zr", 0.6852, 0.5194, 0.9336], ["O", 0.9387, 0.2595, 0.9006], ["O", 0.1314, 0.3773, 0.7158], ["O", 0.3572, 0.5005, 0.8416], ["Ta", 0.4114, 0.9442, 0.824], ["O", 0.7953, 0.3483, 0.8527], ["O", 0.4451, 0.1681, 0.7209], ["O", 0.0104, 0.0204, 0.6719], ["Ta", 0.7738, 0.3673, 0.7689], ["Ta", 0.3254, 0.3476, 0.9323], ["O", 0.7775, 0.7224, 0.8427], ["O", 0.6616, 0.6179, 0.7282], ["O", 0.016, 0.927, 0.8726], ["O", 0.3784, 0.359, 0.7231], ["O", 0.8243, 0.1752, 0.6725], ["O", 0.1762, 0.8253, 0.6704], ["O", 0.1716, 0.327, 0.9619], ["O", 0.6009, 0.4592, 0.8441], ["O", 0.6499, 0.8246, 0.9626], ["Zr", 0.2132, 0.0714, 0.8758], ["O", 0.314, 0.0358, 0.8402], ["O", 0.8545, 0.6676, 0.6729], ["Zr", 0.1109, 0.1705, 0.7046], ["O", 0.1462, 0.6412, 0.7276], ["O", 0.9926, 0.0164, 0.9615], ["Ta", 0.1772, 0.336, 0.818], ["O", 0.3286, 0.4854, 0.9049], ["O", 0.1688, 0.1167, 0.7467], ["Ta", 0.3077, 0.716, 0.7566], ["O", 0.1569, 0.1996, 0.8462], ["O", 0.7097, 0.1926, 0.7894], ["O", 0.5379, 0.7335, 0.8638], ["O", 0.4385, 0.8676, 0.7847], ["O", 0.4147, 0.6452, 0.7371], ["O", 0.5926, 0.6476, 0.7917], ["Zr", 0.1893, 0.6789, 0.9376], ["O", 0.1707, 0.8277, 0.9617], ["O", 0.5678, 0.0242, 0.8443], ["O", 0.3129, 0.0147, 0.9067]]}, "definitions": "The barrier for holes is the channel's valence edge less the insulator's, and that for electrons is the insulator's conduction edge less the channel's. By our own rule, the glass's valence edge passes over one filled level for every 20 anions, which in oxides usually puts it 0.2 to 0.7 eV under the highest, and with nitrogen can put it further. Its conduction edge passes over up to as many empty levels that are spread over fewer than ten atoms.", "run_times": ["r²SCAN and HSE06 on the channel's crystal (8 atoms): 8 s on 16 vCPUs (Intel Xeon).", "melt, quench and vibrations of the glass with PET-MAD, 6 runs (104 atoms): 978 to 2,252 s each on 4 vCPUs (AMD EPYC, Intel Xeon).", "r²SCAN relaxation of the glass in the DFT code, 6 runs (104 atoms): 138 to 628 s each on 16 vCPUs (AMD EPYC, Intel Xeon).", "levels of the glass in the DFT code, once with HSE06 and twice with dielectric-dependent PBE0, 6 runs (104 atoms): 210 to 450 s each on 16 vCPUs (AMD EPYC).", "melt and quench of the insulator on the channel with PET-MAD, 10 runs (271 atoms): 586 to 1,545 s each on 16 vCPUs (AMD EPYC, Intel Xeon).", "r²SCAN relaxation of the stack in the DFT code, 10 runs (367 atoms): 159 to 639 s each on 16 vCPUs (AMD EPYC, Intel Xeon)."]}